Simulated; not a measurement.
{"formula": "LaZr", "space_group": "Pbcm", "property": "Bader charges", "method": {"name": "r²SCAN, with Bader's analysis of the density", "program": "our DFT code", "known_error": "In our tests on over 100 crystals, our DFT code's and VASP's mean charges of an element differed by 0.01 e in the median, and by about 0.3 e at most, in perchlorates, where our DFT code's match a calculation with all the electrons."}, "notes": ["A Bader charge is not an oxidation state: in a salt it's usually smaller, and in an alloy it also counts how the atoms share the space.", "Our own script averages the atoms' charges, and gives any maximum of the density on a bond between two like atoms of a non-metal or metalloid to those atoms.", "Electrons between the atoms, as in an electride, count as an atom's unless the density has a maximum there."], "values": {"mean_charges_e": {"La": 0.43, "Zr": -0.43}, "mean_basin_volumes_Å3": {"La": 32.5, "Zr": 29.1}}, "structure": {"cell": {"a": 8.092, "b": 5.682, "c": 5.364}, "sites": [["La", "4d", 0.1653, 0.0294, 0.25], ["Zr", "4d", 0.4181, 0.5877, 0.25]], "relaxed_in": "r²SCAN", "starting_structure": "a calculated one from the Open Quantum Materials Database"}, "ground_state": {"method": "r²SCAN", "program": "our DFT code", "energy_above_hull_meV_per_atom": 107, "magnetic_order": "none"}, "run_times": {"this_property": ["Our DFT code, r²SCAN single point with Bader charges (8 atoms, 392 k-points): 60 s on 4 vCPUs (Intel Xeon)."]}}